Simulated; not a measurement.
{"formula": "K2TiOs3O12", "space_group": "C2", "property": "band gap", "method": {"name": "HSE06, without phonons or spin–orbit coupling", "program": "dft", "known_error": "In our one test on a magnet of a 4d or 5d metal HSE06's gap was about 2 eV wider than the measured one, and in 44 magnetic insulators of 3d metals it missed by 0.7 eV on average."}, "notes": ["HSE06 with spin–orbit coupling isn't set up here for magnets.", "Spin–orbit coupling, which is left out, may change this gap.", "An atomic sphere holds only a third to three quarters of a 4d or 5d ion's spin.", "Coordinates of k are in the reciprocal axes of the conventional cell.", "The remaining notes are on the crystal's structure and ground state.", "The magnetic orders were compared without spin–orbit coupling, which is strong on Os, and can change which is lowest.", "r²SCAN can choose the wrong magnetic order, or give one to a crystal that really has none."], "caution": "Some of these results are doubtful; see the notes after them.", "values": {"band_gap_eV": 0.93, "gap_type": "direct", "valence_top_at": "zone-boundary point k = (0, 0, 0.5)", "conduction_bottom_at": "zone-boundary point k = (0, 0, 0.5)", "least_direct_gap_eV": 0.93, "band_gap_with_spin_orbit_eV": null, "sizes_of_the_largest_moments_within_atomic_spheres_μB": {"Os": 1.11, "O": 0.17}}, "structure": {"cell": {"a": 12.36, "b": 7.166, "c": 12.398, "beta": 108.73}, "sites": [["K", "4c", 0.1793, 0, 0.0777], ["K", "4c", 0.1894, 0.5436, 0.5612], ["Ti", "4c", 0.2471, 0.9696, 0.7358], ["Os", "2a", 0, 0.4535, 0], ["Os", "2b", 0, 0.9612, 0.5], ["Os", "4c", 0.0046, 0.2107, 0.7513], ["Os", "4c", 0.0079, 0.7114, 0.7529], ["O", "4c", 0.0194, 0.7584, 0.404], ["O", "4c", 0.0228, 0.1425, 0.4022], ["O", "4c", 0.0275, 0.9604, 0.2143], ["O", "4c", 0.0332, 0.2549, 0.9142], ["O", "4c", 0.0361, 0.4551, 0.7182], ["O", "4c", 0.0366, 0.6445, 0.9055], ["O", "4c", 0.1445, 0.4696, 0.0903], ["O", "4c", 0.1483, 0.6513, 0.2786], ["O", "4c", 0.1487, 0.2675, 0.2747], ["O", "4c", 0.1593, 0.1474, 0.7885], ["O", "4c", 0.1624, 0.7685, 0.7843], ["O", "4c", 0.1638, 0.9539, 0.5841]], "relaxed_in": "r²SCAN", "starting_structure": "a calculated one from the Alexandria database"}, "ground_state": {"method": "r²SCAN", "program": "dft", "energy_above_hull_meV_per_atom": 51, "band_gap_eV": 0.07, "band_gap_with_spin_orbit_eV": 0.0, "magnetic_order": "ferrimagnetic", "kind_of_order_is_decided_in_this_method": false}, "notes_on_the_results": {"notes": ["Both edges belong to the majority spin.", "HSE06 can hold up moments and open a false gap in a compound of a 4d or 5d metal that is really a metal, as many ruthenates and molybdates are.", "The remaining notes are on the crystal's structure and ground state.", "The crystal's relaxation began in space group R-3m with 18 atoms in the primitive cell, and didn't keep that symmetry.", "The magnetic order is undecided, since most of the net moment is that of Os spins, alone or in chains or layers, on which the other spins' couplings largely cancel, and no order was obtained that differs only in that these alternate.", "Against the structure on which the magnetic orders were first compared, the lowest one's relaxation shifts atoms by up to 0.56 Å."]}, "run_times": {"this_property": ["HSE06 single point with band energies, 3 runs (36 atoms, 15 k-points, spin-polarised): from 2.0 min (bands at 7 k-points) to 4.1 min (bands at 5 k-points) on 16 vCPUs, summing to 8.3 min.", "PBEsol+U single point, 7 runs (36 atoms, 4 k-points, spin-polarised): 7 to 13 s each on 4 vCPUs (AMD EPYC), summing to 71 s.", "PBEsol+U search for the lowest filling of the orbitals (36 atoms, 4 k-points, spin-polarised, light settings): 72 s on 4 vCPUs (AMD EPYC).", "Together these used 2.4 vCPU-hours."]}}